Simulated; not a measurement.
{"formula": "PtCuAgAu", "space_group": "P4mm", "property": "optical response and colour of a metal", "method": {"name": "r²SCAN", "program": "dft", "known_error": "In our tests on 21 metals, its reflectance near 633 nm missed the measured one by 4 percentage points in the median, but by 19 to 28 in copper, TiN and AuAl₂, and in an earlier test by 38 in VN."}, "notes": ["The spectrum is that of independent particles, without local fields or spin–orbit coupling. The free electrons' damping isn't calculated, but taken as 0.1 eV. The transitions between bands are smeared by 0.1 eV, and their lifetimes, which would smooth peaks and dips, are left out.", "A reflectance is a flat surface's at normal incidence, and the colour is that of its mirror reflection in daylight. They and ε are means over polarisations. The film is free-standing and has that mean ε, and the sunlight is AM1.5G. The sphere is far smaller than the wavelength, and a value for a range is a mean over photon energy.", "r²SCAN puts the filled d bands of Cu, Ag and Au too high, so any transitions from them begin too low, in a true metal by some tenths of an eV.", "The lowest plasmon is taken as the first energy at which ε₁ rises through zero with an ε₂ under 2, or under 5 if that zero is sharp."], "values": {"unscreened_plasma_energy_of_free_electrons_eV": 6.83, "least_unscreened_plasma_energy_over_polarisations_eV": 6.04, "polarisation_of_plasmon_and_onset": "across c", "lowest_plasmon_eV": null, "interband_onset_eV": null, "reflectance_percent": {"450 nm": 58, "550 nm": 63, "633 nm": 66, "650 nm": 66}, "permittivity_at_633_nm": {"ε1": -11, "ε2": 17}, "interband_ε2": {"0.5 eV": 31, "0.75 eV": 48, "1 eV": 32, "1.25 eV": 25, "1.5 eV": 19, "2 eV": 16, "3 eV": 8.9, "5 eV": 4.8}, "plasmonic_quality_−ε1/ε2_at_633_nm": 0.62, "colour_CIELAB": {"L*": 84, "a*": 0, "b*": 5, "C*": 5}, "sunlight_absorbed_by_an_opaque_piece_percent": 30, "daylight_through_a_10_nm_film_percent": 27, "width_of_hyperbolic_range_eV": 0.0, "absorption_of_a_small_sphere_in_water_um2_per_um3": {"400 to 700 nm": 21, "700 to 1350 nm": 4.3}, "mean_interband_ε2_from_800_to_2500_nm": 33}, "structure": {"cell": {"a": 2.833, "c": 7.644}, "sites": [["Pt", "1a", 0, 0, 0], ["Cu", "1b", 0.5, 0.5, 0.2173], ["Ag", "1b", 0.5, 0.5, 0.7323], ["Au", "1a", 0, 0, 0.4518]], "relaxed_in": "r²SCAN", "starting_structure": "a calculated one from the Alexandria database"}, "ground_state": {"method": "r²SCAN", "program": "dft", "energy_above_hull_meV_per_atom": 40, "magnetic_order": "none"}, "notes_on_the_results": {"notes": ["The free electrons' plasma energy is 6.83 eV (7.2 across c and 6.0 along c). The plasmon is given for light polarised across c, where the crystal conducts best. That polarisation's ε₁ first rises through zero at 7.29 eV, but with an ε₂ of 3.5 that is too damped to count as a plasmon. With such a loss a zero counts only if its width is under a fifth of its energy, and this one's width is more than that energy. That polarisation has no plasmon up to 24 eV.", "Up to 8 eV, the mean ε₂ of the transitions between bands has a local peak of 48 at 0.7 eV. For light polarised across c, the ε₂ of the transitions between bands is already over 1 at 0.3 eV, the lowest energy that is looked at, so no onset is given.", "At 633 nm, depending on the polarisation, it reflects 68% across c and 61% along c, a contrast of 7 points.", "The absorption of a small sphere of it in water has no strong, clear peak between 0.5 and 5 eV, but rises to 88 μm² per μm³ by 5 eV. The sphere's plasmon needs ε₁ near −3.5 and a small ε₂.", "From 5.68 eV to 7.28 eV, ε₁ is negative for one polarisation and positive for another. But to count as hyperbolic it has to be larger in size than ε₂ in both, and no such range is 0.05 eV wide. Within that stretch it comes nearest at 6.08 eV, where ε is −0.35 + 4.4i across c and 0.33 + 3.9i along c."]}, "run_times": {"this_property": ["r²SCAN single point with independent-particle optics (4 atoms, 968 k-points, 484-point k-mesh for the optics, 64 bands, k·p interpolation between the k-points): 43 s on 4 vCPUs (AMD EPYC)."]}}